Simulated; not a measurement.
{"formula": "NaVSi2O6", "space_group": "C2/c", "property": "the thermal expansion, the Grüneisen parameter, and the volume and bulk modulus when warm", "method": {"name": "quasi-harmonic phonons, starting from the crystal as relaxed in r²SCAN+U (U = 1 eV on V)", "program": "The DFT code; the learned potential PET-OMat", "settings": {"functional": "PBEsol", "axes": false}, "run_in": "PBEsol", "by_quantity": ["bulk modulus: PBEsol, Reuss's bound at 300 K, on the crystal relaxed again in that", "Grüneisen parameter: PBEsol, quasi-harmonic to first order, at 300 K, on the crystal relaxed again in that", "heat capacity: PBEsol, quasi-harmonic to first order, at constant pressure, with the electrons' part, if any, at 300 K, on the crystal relaxed again in that", "linear thermal expansion: PBEsol, quasi-harmonic to first order, at 300 K, on the crystal relaxed again in that; a mean over directions", "mean linear thermal expansion: PBEsol, quasi-harmonic to first order, on the crystal relaxed again in that; a mean over directions"], "in_general": "Phonons at a few wavevectors are calculated with the crystal pulled and pushed, after relaxing it in the chosen functional. Grüneisen's relation gives the expansion, at the volume of 0 K. Further anharmonicity and magnetic disorder are left out. For 50 simple crystals at 300 K, PBEsol and r²SCAN were typically 5–10% off measurement, and one time in ten a quarter off (Adachi, 2009; Corruccini and Gniewek, 1961; others). The DFT code gives the forces and stresses. Our own scripts take the compliance and the phonons by finite differences, and sum over the modes. Learned potentials, on structures that they relaxed, usually guide the choice of wavevectors and swelling.", "caveats": ["Learned potentials only chose its wavevectors and screened its stability.", "This first-order formula was chosen here over the full quasi-harmonic one because it matched measured expansions better, and this crystal may have been among those compared."]}, "values": {"mean_linear_thermal_expansion_at_300_K_by_PBEsol_in_10⁻⁶/K": 7.0, "mean_linear_thermal_expansion_from_300_to_1000_K_by_PBEsol_in_10⁻⁶/K": 8.9, "mean_Grüneisen_parameter_at_300_K_by_PBEsol": 0.85, "thermal_pressure_coefficient_at_300_K_by_PBEsol_in_MPa/K": 2.29, "Reuss_bulk_modulus_at_300_K_by_PBEsol_in_GPa": "108.8 (and 109.6 at 0 K without vibrations)", "heat_capacity_at_constant_pressure_at_300_K_by_PBEsol_in_J/(K·mol_of_atoms)": 17.6, "volume_at_300_K_with_vibrations_by_PBEsol_in_Å³_per_atom": "10.76 (and 10.63 without them)", "mean_linear_thermal_expansion_at_300_K_in_the_full_quasi-harmonic_approximation_by_PBEsol_in_10⁻⁶/K": 7.1, "share_of_the_positive_part_of_the_expansion_at_300_K_that_modes_with_a_negative_Grüneisen_parameter_cancel_by_PBEsol_in_%": 0}, "structure": {"cell": {"a": 9.657, "b": 8.72, "c": 5.303, "beta": 106.69}, "sites": [["Na", "4e", 0, 0.199, 0.25], ["V", "4e", 0, 0.5935, 0.25], ["Si", "8f", 0.2078, 0.091, 0.7581], ["O", "8f", 0.1165, 0.4189, 0.1479], ["O", "8f", 0.1372, 0.2573, 0.6904], ["O", "8f", 0.1475, 0.01, 0.9852]], "relaxed_in": "r²SCAN+U (U = 1 eV on V)", "starting_structure": "a measured one from the Crystallography Open Database"}, "notes_on_the_results": {"notes": ["Thermal expansion, quasi-harmonic to first order, in the DFT code with PBEsol, after relaxing the crystal again in that method, to 10.63 Å³ per atom. Its largest moment there is 1.41 μB, where r²SCAN+U gave 1.52. The phonons are frozen waves at one special wavevector, in a supercell of 40 atoms, with the crystal pulled and pushed by up to 0.8%. The wavevectors were chosen by the learned potential PET-OMat, which gives 6.4 × 10⁻⁶/K for the mean coefficient, on a structure that the potential relaxed and DFT didn't. In our tests such a set typically missed a denser one's mean coefficient by 1%, and one time in ten by 4%.", "At 300 K the mean linear coefficient is 7.0 × 10⁻⁶/K. The mean coefficient is 2.7 at 100 K, 5.5 at 200 K, 7.9 at 400 K, 8.5 at 500 K, 9.2 at 700 K, 9.8 at 1000 K and 10.1 at 1300 K, and averages 8.9 from 300 to 1000 K. The modes and the stiffness are kept as at 0 K, so a real crystal's coefficient usually rises further when hot.", "At 300 K the coefficient is the mean Grüneisen parameter, 0.85, times the heat capacity, 2.70 J/(K cm³), over three times the bulk modulus, 109.0 GPa by Reuss's bound, all at the volume that zero-point motion gives at 0 K. The first two multiply to the thermal pressure coefficient, by which the pressure rises at fixed volume: 2.29 MPa/K. The full quasi-harmonic approximation, which lets the crystal soften as it swells and here, as a simplification, takes each frequency as a straight line in the strain, gives 7.1 × 10⁻⁶/K, which is no surer.", "The lowest third of the modes, at 184 cm⁻¹ on average and with 44% of their kinetic energy on O, have a Grüneisen parameter of 1.00, and add 3.7 × 10⁻⁶/K to the mean coefficient. For the middle third (368 cm⁻¹, 71% on O) those are 0.74 and 2.2, and for the highest (794 cm⁻¹, 65% on O) 0.64 and 0.9. In our test, a finer set of wavevectors typically moved such a parameter by under 0.1, but by up to 0.4, and a frequency by up to 6%. The electrons add 0.2 × 10⁻⁶/K to the mean coefficient. No mode at these wavevectors has a negative Grüneisen parameter.", "Zero-point motion changes the static crystal's volume by +0.85%, and warming to 300 K by a further +0.35%, which makes 10.76 Å³ per atom. That takes the bulk modulus from the static crystal's 109.6 GPa to 108.8. The heat capacity at 300 K is 17.5 J/(K·mol of atoms) at constant volume, and 17.6 at constant pressure. Of each, 0.4 is the electrons'.", "The calculated modes' frequencies follow, in cm⁻¹ at the volume of 0 K, with each one's Grüneisen parameter under an even pressure in brackets. At the zone-boundary point q = (1, 0, 0): 71 (1.32), 106 (0.34), 117 (0.92), 127 (0.22), 132 (1.17), 133 (0.72), 152 (0.67), 163 (0.43), 173 (0.46), 195 (1.71), 201 (0.48), 207 (1.36), 216 (1.30), 219 (1.58), 222 (2.05), 229 (1.17), 244 (1.02), 251 (1.02), 262 (0.54), 265 (1.73), 276 (0.91), 281 (0.97), 288 (1.00), 290 (0.53), 305 (0.56), 311 (0.88), 323 (0.69), 334 (0.66), 357 (0.95), 360 (0.68), 362 (0.83), 369 (0.37), 384 (0.91), 392 (1.12), 427 (0.46), 437 (0.65), 437 (0.70), 470 (0.81), 471 (0.59), 487 (0.42), 492 (0.57), 503 (0.41), 503 (0.42), 560 (0.71), 642 (0.74), 649 (0.70), 721 (0.38), 724 (0.52), 825 (0.99), 826 (0.85), 866 (0.86), 902 (0.80), 914 (0.83), 917 (0.74), 929 (0.69), 936 (0.61), 956 (0.66), 980 (0.65), 1011 (0.58), 1025 (0.60). Here q is in the reciprocal axes of the conventional cell.", "In DFT the crystal is stable at the wavevectors that were calculated, near the volume that zero-point motion gives it, and hasn't been tested elsewhere. The electrons are smeared by 0.25 eV, which can hide an instability that comes from states near the Fermi level. The crystal is stable throughout the zone in the learned potential PET-OMat, on a structure that the potential relaxed and DFT didn't. Left out are defects, melting and other changes of phase, and any anharmonicity beyond the modes' shift with strain. The spins keep their order at 0 K, so what its loss does to the volume, which makes Invar and other magnets shrink, is left out too."], "on_the_method": {"caveats": ["The wavevectors were chosen by the learned potential PET-OMat, which gives 6.4 × 10⁻⁶/K for the mean coefficient, on a structure that the potential relaxed and DFT didn't. In our tests such a set typically missed a denser one's mean coefficient by 1%, and one time in ten by 4%.", "For the middle third (368 cm⁻¹, 71% on O) those are 0.74 and 2.2, and for the highest (794 cm⁻¹, 65% on O) 0.64 and 0.9. In our test, a finer set of wavevectors typically moved such a parameter by under 0.1, but by up to 0.4, and a frequency by up to 6%."]}}, "run_times": {"this_calculation": ["PBEsol single point (20 atoms, 45 k-points, spin-polarised): 11 s on 4 vCPUs (AMD EPYC).", "PBEsol single point, 74 runs (spin-polarised): from 15 s (20 atoms, 175 k-points) to 3.3 min (40 atoms, 72 k-points) on 16 vCPUs, summing to 68 min.", "PBEsol relaxation (20 atoms, 90 k-points, spin-polarised, 8 steps): 94 s on 16 vCPUs (Intel Xeon).", "The learned potential PET-OMat, relaxation, and quasi-harmonic phonons in supercells (20-atom unit cell): 98 s on 4 vCPUs (AMD EPYC).", "Together these used 19 vCPU-hours."]}}